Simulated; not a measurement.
{"material": "amorphous Al₇₅P₁₈Ge₇ oxide", "family": "silicate glasses and oxynitrides", "design": {"base": "Al", "second": "P", "second_percent": 18, "third": "Ge", "third_percent": 7, "fourth": null, "fourth_percent": 0, "nitrogen": 0}, "nominal_atomic_percent": {"Al": 27.62, "Ge": 2.58, "O": 63.17, "P": 6.63}, "method": "One cell of this glass, which learned potentials quenched from the melt and DFT then relaxed. One cell's values scatter about the glass's. Springs kept the hot anions from pairing. So fast a quench leaves more disorder than a real glass has, and the composition may really crystallise or unmix. VASP then calculated the cells in r²SCAN+rVV10 at one k-point, without spin. A cell counts as relaxed if no force is over 0.15 eV/Å. A learned potential proposes how the ions follow a strain or a field, and directions in which it slides are pinned. That can leave one cell's modulus a fifth too high. The moduli are Voigt's averages, an upper bound. Neighbours are counted within 1.32 times the cation's usual distance to its three nearest anions, and their means are over the cations. The mean bond length averages each kind of bond's median. The formation energy is from the elements' crystals and molecules, whose runs had their own cutoff and k-meshes, with no correction. The electrons' responses are plain r²SCAN's. The spectrum is of independent electrons on a finer mesh, with the empty bands raised by HSE06's shift. Tauc's line is fitted where α is 30,000 to 200,000 per cm, and no gap is given where it ends well below the cells' lowest transitions. The index is at 633 nm, from ε∞ in a finite field, with that spectrum's dispersion.", "check_against_measurements": {"summary": "Against measurements on dense films and bulk glasses of oxides and oxynitrides, this method's mean error, and its root-mean-square error in a change, were: density 1% low and 5% (45 cases); Young's modulus 18% low and 21% (29 cases); index 1% high and 3% (34 cases); dielectric constant κ 3% low and 37% (76 cases); Tauc gap 13% low and 23% (31 cases, and 1 with no value). Over amorphous materials of all sorts, they were 1% high and 2% for 50 bond lengths, and 1% high and 13% for 53 coordination numbers. No formation energy or thermal conductivity was compared.", "properties": {"density": {"bar": "met", "least_change_taken_as_resolved": "12%"}, "Young's modulus": {"bar": "missed, with an error in a change of 21% (23% among films), against a bar of 11% and 64% for predicting no change", "least_change_taken_as_resolved": "26%"}, "refractive index": {"bar": "missed, with an error in a change of 4.1% among films, against a bar of 3.5% and 19% for predicting no change", "least_change_taken_as_resolved": "7%"}, "dielectric constant κ": {"bar": "missed, with an error in a change of 37% (45% among films), against a bar of 15% and 90% for predicting no change", "least_change_taken_as_resolved": "57%"}, "Tauc gap": {"bar": "missed, with an error in a change of 23%, against a bar of 9% and 39% for predicting no change", "least_change_taken_as_resolved": "26%"}, "mean bond length": {"bar": "missed, with an error in a change of 2.7% among films, against a bar of 2% and 22% for predicting no change", "least_change_taken_as_resolved": "4%"}, "mean coordination number": {"bar": "missed, with an error in a change of 13% (15% among films), against a bar of 10% and 69% for predicting no change", "least_change_taken_as_resolved": "17%"}}}, "atoms_in_the_cell": {"Al": 28, "Ge": 3, "O": 63, "P": 6}, "density_g_per_cm3": 3.132, "youngs_modulus_gpa": 131.529, "mean_coordination": 4.568, "mean_bond_length_angstrom": 1.771, "formation_energy_ev_per_atom": -2.947, "static_dielectric_constant": 6.929, "refractive_index": 1.634, "tauc_gap_ev": 5.187, "bulk_modulus_gpa": 88.494, "shear_modulus_gpa": 52.516, "electronic_dielectric_constant": 2.633, "hse06_gap_between_levels_at_gamma_ev": 5.578, "failures": [], "structure_from_the_learned_potential": {"cubic_cell_side_angstrom": 10.469, "positions_angstrom": {"Al": [[3.469, 5.913, 3.775], [7.972, 5.677, 0.794], [4.207, 9.924, 2.56], [9.298, 9.275, 8.375], [0.879, 5.11, 3.517], [2.086, 0.376, 3.879], [4.406, 2.234, 4.294], [4.726, 9.691, 7.329], [2.259, 3.697, 9.765], [0.184, 7.341, 0.004], [6.114, 5.864, 5.804], [2.068, 8.87, 1.071], [6.318, 8.749, 4.568], [2.078, 7.269, 8.36], [8.162, 6.614, 3.389], [10.084, 4.074, 0.666], [0.369, 7.668, 3.426], [6.102, 3.193, 6.225], [10.194, 2.02, 2.816], [10.149, 5.017, 8.359], [7.923, 8.655, 0.666], [3.744, 4.793, 6.85], [8.039, 2.404, 0.646], [4.86, 9.748, 10.148], [2.334, 3.269, 2.186], [5.372, 7.642, 1.48], [4.429, 5.107, 0.912], [4.899, 6.921, 8.795]], "Ge": [[5.294, 2.272, 1.383], [2.882, 1.973, 7.26], [7.435, 3.499, 3.681]], "O": [[2.314, 2.23, 0.381], [8.382, 0.284, 8.24], [6.259, 8.837, 0.248], [2.411, 9.59, 2.713], [0.544, 4.063, 9.628], [9.904, 0.272, 3.379], [6.317, 6.777, 7.619], [9.381, 8.654, 10.054], [1.877, 6.68, 3.615], [5.901, 0.03, 8.536], [4.991, 0.559, 1.275], [8.483, 5.441, 7.854], [0.62, 8.014, 1.661], [1.584, 2.354, 6.096], [9.701, 2.207, 1.092], [0.435, 6.572, 8.593], [2.001, 4.85, 6.367], [0.159, 9.542, 7.326], [7.588, 6.71, 9.751], [5.106, 6.435, 10.462], [8.169, 10.039, 1.751], [7.465, 7.198, 1.717], [1.392, 10.375, 0.265], [6.938, 2.404, 2.035], [6.997, 7.066, 4.696], [7.148, 4.449, 5.26], [9.868, 6.139, 3.491], [0.302, 4.016, 4.761], [5.265, 3.649, 0.338], [3.184, 3.449, 8.26], [4.132, 2.812, 2.6], [4.578, 6.147, 2.375], [2.785, 4.59, 0.724], [3.46, 6.13, 8.148], [5.452, 9.002, 5.985], [3.703, 0.538, 6.962], [8.901, 2.66, 3.777], [2.2, 8.287, 6.91], [7.535, 10.042, 4.217], [4.115, 2.91, 5.928], [6.139, 2.446, 4.503], [7.553, 4.99, 2.633], [9.759, 5.916, 0.603], [6.825, 2.04, 7.359], [4.398, 8.596, 8.708], [1.614, 1.406, 8.635], [0.353, 8.183, 5.181], [3.884, 0.61, 3.973], [10.343, 3.795, 7.153], [1.599, 10.27, 5.439], [7.119, 1.623, 9.87], [5.514, 4.599, 7.103], [3.603, 0.458, 9.664], [1.866, 7.877, 10.008], [1.502, 1.834, 3.077], [2.614, 4.377, 3.567], [4.374, 5.862, 5.301], [9.085, 8.387, 3.353], [3.915, 8.79, 0.997], [8.3, 4.057, 0.141], [8.405, 7.957, 7.665], [5.394, 8.697, 3.042], [0.612, 3.99, 2.114]], "P": [[7.758, 6.716, 8.238], [7.076, 1.027, 8.459], [8.663, 9.871, 3.202], [0.943, 3.775, 6.083], [1.067, 9.054, 6.188], [2.199, 0.915, 9.972]]}}, "structure_relaxed_by_dft": {"cubic_cell_side_angstrom": 10.474, "positions_angstrom": {"Al": [[3.468, 5.915, 3.782], [7.972, 5.681, 0.792], [4.208, 9.93, 2.555], [9.296, 9.277, 8.373], [0.879, 5.109, 3.525], [2.09, 0.374, 3.883], [4.4, 2.238, 4.297], [4.74, 9.704, 7.339], [2.262, 3.709, 9.774], [0.184, 7.342, 0.006], [6.118, 5.862, 5.806], [2.07, 8.871, 1.067], [6.322, 8.753, 4.57], [2.066, 7.259, 8.365], [8.17, 6.62, 3.387], [10.089, 4.082, 0.676], [0.373, 7.667, 3.425], [6.107, 3.191, 6.223], [10.204, 2.019, 2.814], [10.144, 5.011, 8.371], [7.93, 8.664, 0.664], [3.747, 4.792, 6.861], [8.048, 2.408, 0.645], [4.865, 9.759, 10.154], [2.339, 3.268, 2.183], [5.381, 7.65, 1.479], [4.43, 5.119, 0.911], [4.9, 6.931, 8.796]], "Ge": [[5.295, 2.276, 1.372], [2.883, 1.973, 7.261], [7.44, 3.501, 3.676]], "O": [[2.311, 2.238, 0.381], [8.374, 0.277, 8.247], [6.267, 8.849, 0.245], [2.413, 9.599, 2.708], [0.546, 4.07, 9.641], [9.904, 0.273, 3.378], [6.317, 6.771, 7.624], [9.379, 8.651, 10.053], [1.877, 6.678, 3.622], [5.896, 0.05, 8.55], [4.999, 0.555, 1.276], [8.485, 5.442, 7.846], [0.626, 8.015, 1.662], [1.576, 2.35, 6.095], [9.708, 2.212, 1.093], [0.427, 6.565, 8.599], [2.006, 4.84, 6.375], [0.145, 9.542, 7.314], [7.589, 6.7, 9.753], [5.105, 6.447, 10.465], [8.17, 10.045, 1.754], [7.464, 7.208, 1.714], [1.403, 10.382, 0.263], [6.939, 2.418, 2.029], [6.996, 7.067, 4.694], [7.149, 4.453, 5.254], [9.873, 6.14, 3.504], [0.298, 4.024, 4.776], [5.252, 3.656, 0.325], [3.186, 3.455, 8.27], [4.134, 2.814, 2.598], [4.58, 6.152, 2.378], [2.785, 4.596, 0.732], [3.461, 6.138, 8.148], [5.472, 9.017, 5.995], [3.695, 0.526, 6.968], [8.91, 2.661, 3.768], [2.181, 8.277, 6.915], [7.547, 10.036, 4.219], [4.11, 2.905, 5.937], [6.133, 2.448, 4.502], [7.563, 5.0, 2.624], [9.763, 5.922, 0.612], [6.832, 2.036, 7.357], [4.414, 8.609, 8.712], [1.619, 1.407, 8.641], [0.347, 8.193, 5.174], [3.889, 0.612, 3.967], [10.355, 3.791, 7.167], [1.609, 10.26, 5.439], [7.134, 1.643, 9.864], [5.517, 4.594, 7.103], [3.611, 0.469, 9.682], [1.869, 7.875, 10.012], [1.507, 1.832, 3.077], [2.619, 4.374, 3.573], [4.374, 5.863, 5.307], [9.091, 8.386, 3.341], [3.919, 8.795, 0.997], [8.309, 4.062, 0.146], [8.398, 7.955, 7.676], [5.399, 8.705, 3.043], [0.614, 3.987, 2.124]], "P": [[7.758, 6.711, 8.243], [7.079, 1.034, 8.463], [8.671, 9.87, 3.199], [0.942, 3.772, 6.092], [1.061, 9.054, 6.187], [2.205, 0.921, 9.978]]}}, "run_times": ["melt and quench on the learned potential PET-MAD-S 1.6 (with VASP's single points, to correct its pressure), 6 runs (98 to 101 atoms): 3,210 to 5,504 s each on 4 vCPUs (AMD EPYC, Intel Xeon).", "r²SCAN+rVV10 relaxation in VASP, 6 runs (98 to 101 atoms): 318 to 493 s each on 16 vCPUs (AMD EPYC, Intel Xeon).", "r²SCAN response to a field in VASP, 4 runs (98 to 100 atoms): 621 to 1,128 s each on 16 vCPUs (AMD EPYC, Intel Xeon).", "r²SCAN+rVV10 force constants in VASP, 4 runs (98 to 100 atoms): 742 to 1,140 s each on 16 vCPUs (AMD EPYC).", "r²SCAN+rVV10 elastic constants in VASP, 6 runs (98 to 101 atoms): 1,261 to 1,496 s each on 16 vCPUs (AMD EPYC).", "HSE06 levels in VASP, 4 runs (98 to 100 atoms): 121 to 165 s each on 16 vCPUs (AMD EPYC).", "r²SCAN optical spectrum in VASP, 4 runs (98 to 100 atoms): 412 to 562 s each on 16 vCPUs (AMD EPYC, Intel Xeon)."]}